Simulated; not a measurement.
{"formula": "Cu3SiSeS3", "space_group": "Cm", "property": "electric field gradients and quadrupole couplings", "method": {"name": "r²SCAN", "program": "dft", "known_error": "In our tests on 74 crystals, 83 quadrupole couplings of various elements lay typically 10% from the measured ones, and within 25% four times in five, though small ones can be far off."}, "notes": ["The gradients are for atoms at rest. Vzz is the tensor's principal value of largest size. A coupling is the size of eQVzz/h, for the isotope's tabulated quadrupole moment Q (Stone, IAEA, INDC(NDS)-0833, 2021). A site's number counts its element's sites in the structure's order."], "caution": "Some of these results are doubtful; see the notes after them.", "structure": {"cell": {"a": 7.477, "b": 7.376, "c": 6.444, "beta": 125.28}, "sites": [["Cu", "2a", 0, 0, 0], ["Cu", "4b", 0.0036, 0.2653, 0.523], ["Si", "2a", 0.4891, 0, 0.007], ["Se", "2a", 0.8652, 0, 0.2612], ["S", "2a", 0.3746, 0, 0.2472], ["S", "4b", 0.3753, 0.2375, 0.7679]], "relaxed_in": "r²SCAN", "starting_structure": "a guess, made by putting other elements into another crystal's structure, and relaxing or resizing it with learned potentials"}, "values": {"sites": {"Cu1": {"Vzz_1e21_V_per_m2": 1.24, "asymmetry": 0.14, "Vzz_axis": "at 61° to its shortest bond (to S)", "isotope": "63Cu", "quadrupole_coupling_size_MHz": 6.57, "highest_NQR_line_MHz": 3.3}, "Cu2": {"Vzz_1e21_V_per_m2": 2.14, "asymmetry": 0.33, "Vzz_axis": "at 62° to its shortest bond (to S)", "isotope": "63Cu", "quadrupole_coupling_size_MHz": 11.4, "highest_NQR_line_MHz": 5.79}, "Si": {"Vzz_1e21_V_per_m2": 0.28, "asymmetry": 0.25}, "Se": {"Vzz_1e21_V_per_m2": 21.7, "asymmetry": 0.24}, "S1": {"Vzz_1e21_V_per_m2": 9.17, "asymmetry": 0.04, "isotope": "33S", "quadrupole_coupling_size_MHz": 15.4, "highest_NQR_line_MHz": 7.69}, "S2": {"Vzz_1e21_V_per_m2": 9.58, "asymmetry": 0.06, "isotope": "33S", "quadrupole_coupling_size_MHz": 16.1, "highest_NQR_line_MHz": 8.04}}}, "ground_state": {"method": "r²SCAN", "program": "dft", "energy_above_hull_meV_per_atom": 4, "magnetic_order": "none"}, "notes_on_the_results": {"notes": ["By Löwdin's projections, Cu1's d orbitals hold 9.74 electrons, and dxy + dx²−y² − (dxz + dyz)/2 − dz² is −0.04, with z along the axis of Vzz; Cu2's d orbitals hold 9.72 electrons, and dxy + dx²−y² − (dxz + dyz)/2 − dz² is 0.00, with z along the axis of Vzz. These counts move charge from anions to cations, so they compare only between sites with like neighbours, and to about 0.03 electron. A positive imbalance makes Vzz more positive, but uneven p orbitals, which aren't counted, often outweigh it.", "At Si, Se, S1 and S2, a coarser mesh of k-points may change the gradient by up to a quarter, or by 0.04 × 10²¹ V/m² where it is small."]}, "run_times": {"this_property": ["r²SCAN single point with electric field gradients, 2 runs (8 atoms): 36 s (1,440 k-points) and 41 s (2,808 k-points) on 16 vCPUs (AMD EPYC).", "r²SCAN single point (8 atoms, 600 k-points): 24 s on 16 vCPUs (AMD EPYC).", "Together these used 27 vCPU-minutes."]}}